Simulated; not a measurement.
{"formula": "MgZnGa4", "space_group": "P-1", "property": "orbital make-up of the electronic states", "method": {"name": "r²SCAN, with Löwdin's projections of the states", "program": "our DFT code", "known_error": "In our tests on 61 crystals, our DFT code and VASP agreed within 0.05 eV on a centre and 1 point on a share nine times in ten, but another choice of orbitals often changes a share by 10 to 60% of itself, and typically moves a centre by 0.1 eV, or by 0.3 for an early metal's d and 0.7 for a metal's p."}, "notes": ["Our DFT code projects the states on free atoms' orbitals, made orthogonal by Löwdin's method, and our own script averages over energy, so counts and shares are approximate.", "A shell's centre is the mean energy of the middle 80% of its filled states, over all its element's atoms, and its marks are the means around their 10% and 90% points. Its count includes its share of the bonds, so a formally empty shell has one too.", "In our tests against measurement (in arXiv:1505.05245 and arXiv:2007.11150), r²SCAN put the d states of Zn and Cd 1.6 to 3.2 eV too high.", "Energies are from the Fermi level, and states are counted down to −17 eV. A shell may have gaps between its marks, so its centre is a mean and needn't be a level. Weight in a distant band can pull a mark far out, and the centre too.", "Densities of states are of both spins, and are converged to about 5%, except beside narrow peaks and in dips. Those at the Fermi level are averaged over about 0.1 eV, so beside a steep edge they take in its tail.", "The rest of the states lies in shells that aren't named, such as most elements' outer s, or in no orbital, as between the atoms. Most metals' empty p shells aren't projected on, so their neighbours' counts and shares take in part of that weight."], "caution": "The crystal's structure or ground state is in some doubt; see the notes after the results.", "values": {"filled_shells": {"Zn 3d": {"electrons_per_atom": 9.9, "centre_eV": -7.92, "lower_mark_eV": -8.2, "upper_mark_eV": -7.6}, "Ga 4s": {"electrons_per_atom": 1.2, "centre_eV": -6.39, "lower_mark_eV": -10.0, "upper_mark_eV": -1.9}, "Ga 4p": {"electrons_per_atom": 2.4, "centre_eV": -3.7, "lower_mark_eV": -8.5, "upper_mark_eV": -0.8}}, "states_at_the_fermi_level_per_eV_per_atom": 0.25, "mean_states_per_eV_per_atom_in_ranges_from_the_fermi_level": {"−1.5 to 0 eV": 0.32, "−0.3 to 0 eV": 0.24, "0 to 0.3 eV": 0.28, "0 to 1.5 eV": 0.34}, "shares_at_the_fermi_level_percent": {"Ga 4p": 65, "Ga 4s": 18, "Zn 3d": 1, "the rest": 16}, "states_at_the_fermi_level_per_eV_per_atom_of_its_element": {"Zn 3d": 0.012, "Ga 4s": 0.067, "Ga 4p": 0.24}}, "structure": {"cell": {"a": 4.46, "b": 6.333, "c": 8.106, "alpha": 98.3, "beta": 104.53, "gamma": 85.15}, "sites": [["Mg", "2i", 0.2416, 0.2527, 0.2053], ["Zn", "2i", 0.2133, 0.7503, 0.1416], ["Ga", "2i", 0.4004, 0.3425, 0.5715], ["Ga", "2i", 0.288, 1.0348, 0.859], ["Ga", "2i", 0.2669, 0.4727, 0.8633], ["Ga", "2i", 0.1378, 0.8072, 0.5576]], "relaxed_in": "r²SCAN", "starting_structure": "a calculated one from the Alexandria database"}, "ground_state": {"method": "r²SCAN", "program": "our DFT code", "energy_above_hull_meV_per_atom": 80, "magnetic_order": "none"}, "notes_on_the_results": {"notes": ["Within 1.5 eV of the Fermi level the density of states, per eV and atom and averaged over about 0.1 eV, is highest (0.42) at the upper end of that range. Within 1.5 eV of the Fermi level it is lowest (0.23) at −0.15 eV.", "The remaining notes are on the crystal's structure and ground state.", "The crystal's relaxation moved far from the starting structure."]}, "run_times": {"this_property": ["Our DFT code, r²SCAN single point with density of states (12 atoms, 240 k-points, 1,485-point k-mesh for the density of states): 2.2 min on 16 vCPUs (Intel Xeon)."]}}